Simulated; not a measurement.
{"formula": "Tl2PuS3", "space_group": "P2_1/m", "property": "relaxed structure and formation energy", "method": {"name": "r²SCAN+rVV10", "program": "dft", "known_error": "On compounds of Pa to Cm in our tests, with or without rVV10, it missed over 50 measured formation enthalpies by 0.07 to 0.08 eV per atom and 147 volumes by 2.2% on average."}, "notes": ["A learned potential took the relaxation's first steps, and DFT finished it. No distortion of lower symmetry was looked for, except any that an order of spins or orbitals brings, so the crystal may be unstable against one.", "The values with spin–orbit coupling rest on a further run, with no atom moved and the spins started along c. All the others leave it out. With Pa to Cm we haven't tested the coupling's effect on the formation energy against measurement, and it can differ much between functionals and between programs.", "The hull is built from a list of measured and predicted phases of these elements, in the same method. Most of those were relaxed by a learned potential and then loosely by DFT, which in a few left the potential's cell as it was.", "In our tests the cohesive energies of Th to Cm missed by up to 1 eV per atom.", "Without spin–orbit coupling, which lowers free atoms of Tl, Pb, Bi and Po, the cohesive energy is too high.", "The density takes Pu's mass number as 244.", "A label such as Tl1 counts that element's sites, in the structure's order.", "Our list of phases has no other structure of this formula, so none was compared.", "A partly filled 5f shell has several states in r²SCAN, and a calculation can end in one that is up to 0.1 eV per atom above the lowest, with another gap and another ranking of the magnetic orders.", "The moments on plutonium are the spins alone, without the orbital moment, which opposes the spin and is usually as large or larger. The real moments on plutonium, and their order, may be quite different, or they may vanish. With five 5f electrons plutonium's real moment is about 1 μB at most, and with six it is zero, so a larger spin here doesn't mean a larger real moment.", "Plutonium has no stable isotope, so this crystal is radioactive.", "r²SCAN+rVV10 can choose the wrong magnetic order, or give one to a crystal that really has none."], "values": {"formation_energy_eV_per_atom": -1.138, "energy_above_hull_meV_per_atom": 25, "cohesive_energy_eV_per_atom": 4.08, "band_gap_eV": 0.35, "gap_is_direct": false, "least_direct_gap_eV": 0.5, "density_g_per_cm3": 7.57, "volume_Å3_per_atom": 27.4, "magnetic_order": "antiferromagnetic", "kind_of_order_is_decided_in_this_method": true, "net_moment_μB_per_formula_unit": 0.0, "formation_energy_with_spin_orbit_eV_per_atom": -1.103, "band_gap_with_spin_orbit_eV": 0.3, "dimensions_of_bonding": 3, "is_polar": false, "nearest_neighbours_Å": {"Pu–S": 2.6, "Tl–S": 3.01}, "neighbours": {"Tl1": "6 S at 3.01 to 3.44 Å", "Tl2": "6 S at 3.04 to 3.39 Å", "Pu": "6 S (1 at 2.60, 2 at 2.68 and 3 at 2.75 Å) [PuS₆ octahedron, angles 83 to 99°]", "S1": "1 Pu at 2.60 Å and 5 Tl (2 at 3.01, 2 at 3.04 and 1 at 3.37 Å)", "S2": "2 Pu at 2.68 Å (99° apart) and 4 Tl (1 at 3.05, 1 at 3.29 and 2 at 3.39 Å)", "S3": "3 Pu at 2.75 Å and 3 Tl (1 at 3.17 and 2 at 3.44 Å)"}, "lowest_mixture_of_other_formulas": [{"formula": "Tl4PuS4", "space_group": "C2/m", "share_of_atoms": 0.72, "formation_energy_eV_per_atom": -0.936, "structure_is_from": "Alexandria"}, {"formula": "Pu3S5", "space_group": "Pnma", "share_of_atoms": 0.16, "formation_energy_eV_per_atom": -2.043, "structure_is_by_analogy": true}, {"formula": "TlPu2S6", "space_group": "Immm", "share_of_atoms": 0.12, "formation_energy_eV_per_atom": -1.349, "structure_is_by_analogy": true}], "energy_above_that_mixture_meV_per_atom": 25}, "structure": {"cell": {"a": 7.864, "b": 4.08, "c": 10.28, "beta": 94.48}, "sites": [["Tl", "2e", 0.0628, 0.25, 0.1643], ["Tl", "2e", 0.7579, 0.25, 0.5049], ["Pu", "2e", 0.4197, 0.25, 0.8328], ["S", "2e", 0.1314, 0.25, 0.6903], ["S", "2e", 0.4551, 0.25, 0.3], ["S", "2e", 0.6932, 0.25, 0.0164]], "relaxed_in": "r²SCAN+rVV10", "before_relaxation": {"source": "a calculated one from the Open Quantum Materials Database", "space_group": "P2_1/m", "cell": {"a": 7.891, "b": 4.073, "c": 10.573, "beta": 94.78}, "sites": [["Tl", "2e", 0.0622, 0.25, 0.1647], ["Tl", "2e", 0.7522, 0.25, 0.4926], ["Pu", "2e", 0.4209, 0.25, 0.8386], ["S", "2e", 0.1341, 0.25, 0.6943], ["S", "2e", 0.4538, 0.25, 0.289], ["S", "2e", 0.6886, 0.25, 0.0164]]}}, "notes_on_the_results": {"notes": ["Through its 6 S, Tl1 shares edges with 7 Tl and 5 Pu, and corners with 3 Tl (Tl–S–Tl 162 to 165°) and 3 Pu. Through its 6 S, Tl2 shares edges with 9 Tl and 3 Pu, and corners with 3 Tl (Tl–S–Tl 162 to 165°) and 3 Pu. Through its 6 S, Pu shares edges with 8 Tl and 4 Pu, and corners with 6 Tl.", "The formation energy is relative to hcp Tl, distorted δ-Pu (not its usual form, antiferromagnetic in r²SCAN+rVV10, unlike the real metal) and orthorhombic S₈.", "The relaxed crystal is itself among the listed phases, one from OQMD.", "Its gap is called direct or indirect in the zone of the magnetic cell, which is twice as large as the crystal's primitive cell and folds its bands. r²SCAN puts the filled 5f levels of plutonium too high and the empty ones too low, so the real gap may be much wider than r²SCAN's.", "Spin–orbit coupling changes the gap by at most a third, and on average narrows the direct gaps by under a third of the least one, so the bands are taken not to be inverted by it."]}, "run_times": {"relaxation_and_ground_state": ["The learned potential PET-OMat, first guess at the structure, which DFT may not use (12 atoms): 10 s on 4 vCPUs (AMD EPYC).", "r²SCAN+rVV10 single point (12 atoms, 30 k-points, spin-polarised): 1.8 min on 4 vCPUs (Intel Xeon).", "r²SCAN+rVV10 single point, 16 runs (spin-polarised): from 9 s (12 atoms, 60 k-points, light settings) to 3.8 min (48 atoms, 18 k-points, light settings) on 16 vCPUs, summing to 12 min.", "r²SCAN+rVV10 relaxation, 4 runs (spin-polarised): from 31 s (12 atoms, 120 k-points, 2 steps) to 2.5 min (12 atoms, 60 k-points, 8 steps) on 16 vCPUs, summing to 6.6 min.", "r²SCAN+rVV10 single point with band energies, 3 runs (24 atoms, spin-polarised): from 33 s (20 k-points, bands at 12 k-points) to 2.7 min (60 k-points, bands at 82 k-points) on 16 vCPUs, summing to 4.1 min.", "r²SCAN+rVV10+SOC single point with band energies, 2 runs (24 atoms, 20 k-points): 11 min (bands at 12 k-points) and 34 min (with a search for the band edges over many further k-points) on 16 vCPUs.", "Together these used 18 vCPU-hours."]}}